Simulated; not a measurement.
{"formula": "InSnSe3", "space_group": "P-1", "property": "electric field gradients and quadrupole couplings", "method": {"name": "r²SCAN+rVV10", "program": "dft", "known_error": "In our tests on 74 crystals, 83 quadrupole couplings of various elements lay typically 10% from the measured ones, and within 25% four times in five, though small ones can be far off."}, "notes": ["The gradients are for atoms at rest. Vzz is the tensor's principal value of largest size. A coupling is the size of eQVzz/h, for the isotope's tabulated quadrupole moment Q (Stone, IAEA, INDC(NDS)-0833, 2021). A site's number counts its element's sites in the structure's order.", "Spin–orbit coupling is left out, which can move the gradients at and beside In and Sn. In our tests it moved some heavy elements' by next to nothing, and Bi's in Bi₂Se₃ by over half."], "caution": "Some of these results are doubtful; see the notes after them.", "values": {"sites": {"In": {"Vzz_1e21_V_per_m2": 6.49, "asymmetry": 0.3, "Vzz_axis": "towards a neighbouring Se", "isotope": "115In", "quadrupole_coupling_size_MHz": 121, "highest_NQR_line_MHz": 20.1}, "Sn": {"Vzz_1e21_V_per_m2": 5.74, "asymmetry": 0.69}, "Se1": {"Vzz_1e21_V_per_m2": -9.22, "asymmetry": 0.83}, "Se2": {"Vzz_1e21_V_per_m2": 7.34, "asymmetry": 0.18}, "Se3": {"Vzz_1e21_V_per_m2": -32.4, "asymmetry": 0.48}}}, "structure": {"cell": {"a": 6.112, "b": 6.904, "c": 7.627, "alpha": 106.95, "beta": 90.55, "gamma": 115.24}, "sites": [["In", "2i", 0.2579, 0.1628, 0.4046], ["Sn", "2i", 0.4007, 0.174, 0.9069], ["Se", "2i", 0.1736, 0.8483, 0.069], ["Se", "2i", 0.188, 0.8536, 0.5748], ["Se", "2i", 0.5093, 0.4976, 0.2616]], "relaxed_in": "r²SCAN+rVV10", "starting_structure": "a calculated one from the Alexandria database"}, "ground_state": {"method": "r²SCAN+rVV10", "program": "dft", "energy_above_hull_meV_per_atom": 65, "magnetic_order": "none"}, "notes_on_the_results": {"notes": ["By Löwdin's projections, In's p orbital along the axis of Vzz holds 0.50 electrons, and the two across it 0.54 each on average. These counts move charge from anions to cations, so they compare only between sites with like neighbours, and to about 0.03 electron. In our tests an imbalance of under 0.2 electron followed the gradient poorly.", "At Sn, Se1, Se2 and Se3, a coarser mesh of k-points may change the gradient by up to a quarter, or by 0.04 × 10²¹ V/m² where it is small.", "Where the asymmetry is near 1, Vzz's sign and axis say little."]}, "run_times": {"this_property": ["r²SCAN+rVV10 single point with electric field gradients, 2 runs (10 atoms): 52 s (756 k-points) and 2.3 min (1,512 k-points) on 16 vCPUs (AMD EPYC).", "r²SCAN+rVV10 single point (10 atoms, 336 k-points): 29 s on 16 vCPUs (AMD EPYC).", "Together these used 58 vCPU-minutes."]}}